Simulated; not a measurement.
{"formula": "TiCoIrGe", "space_group": "I-4m2", "property": "optical response and colour of a metal", "method": {"name": "r²SCAN", "program": "dft", "known_error": "In our tests on 21 metals, its reflectance near 633 nm missed the measured one by 4 percentage points in the median, but by 19 to 28 in copper, TiN and AuAl₂, and in an earlier test by 38 in VN."}, "notes": ["The spectrum is that of independent particles, without local fields or spin–orbit coupling. The free electrons' damping isn't calculated, but taken as 0.1 eV. The transitions between bands are smeared by 0.1 eV, and their lifetimes, which would smooth peaks and dips, are left out.", "A reflectance is a flat surface's at normal incidence, and the colour is that of its mirror reflection in daylight. They and ε are means over polarisations. The film is free-standing and has that mean ε, and the sunlight is AM1.5G. The sphere is far smaller than the wavelength, and a value for a range is a mean over photon energy. The dip is the lowest clear local minimum from 390 to 750 nm, and its place is only rough.", "The lowest plasmon is taken as the first energy at which ε₁ rises through zero with an ε₂ under 2, or under 5 if that zero is sharp. The strongest peak of energy loss can lie far higher. Over 8 eV ε₁ often grazes zero, so the plasmon can be many eV wide, and another zero could have counted. Its energy hasn't been tested against measurement.", "The remaining notes are on the crystal's structure and ground state.", "r²SCAN puts the magnetic metals Cr, Fe and Co too low in energy beside many of their compounds, so one that has been made can seem unstable, most of all where that element is among its competing phases."], "structure": {"cell": {"a": 3.873, "c": 7.09}, "sites": [["Ti", "2a", 0, 0, 0], ["Co", "2c", 0, 0.5, 0.25], ["Ir", "2d", 0, 0.5, 0.75], ["Ge", "2b", 0, 0, 0.5]], "relaxed_in": "r²SCAN", "starting_structure": "a calculated one from the Alexandria database"}, "values": {"unscreened_plasma_energy_of_free_electrons_eV": 2.47, "least_unscreened_plasma_energy_over_polarisations_eV": 1.66, "polarisation_of_plasmon_and_onset": "along c", "lowest_plasmon_eV": 19.75, "interband_onset_eV": null, "reflectance_percent": {"450 nm": 55, "550 nm": 55, "633 nm": 56, "650 nm": 56}, "permittivity_at_633_nm": {"ε1": 13, "ε2": 29}, "dip_in_reflectance": {"wavelength_nm": 500, "reflectance_percent": 50}, "interband_ε2": {"0.5 eV": 44, "0.75 eV": 27, "1 eV": 27, "1.25 eV": 32, "1.5 eV": 28, "2 eV": 29, "3 eV": 26, "5 eV": 9.4}, "colour_CIELAB": {"L*": 79, "a*": 3, "b*": 0, "C*": 3}, "sunlight_absorbed_by_an_opaque_piece_percent": 44, "daylight_through_a_10_nm_film_percent": 16, "width_of_hyperbolic_range_eV": 0.0, "absorption_of_a_small_sphere_in_water_um2_per_um3": {"400 to 700 nm": 8.3, "700 to 1350 nm": 2.7}, "mean_interband_ε2_from_800_to_2500_nm": 30}, "ground_state": {"method": "r²SCAN", "program": "dft", "energy_above_hull_meV_per_atom": 89, "magnetic_order": "none"}, "notes_on_the_results": {"notes": ["The free electrons' plasma energy is 2.47 eV (1.7 across c and 3.6 along c). The plasmon is given for light polarised along c, where the crystal conducts best. That polarisation's ε₁ first rises through zero at 0.75 eV, but with an ε₂ of 43 that is too damped to count as a plasmon. The lowest zero that is sharp, or has little loss, is the plasmon at 19.75 eV.", "Up to 8 eV, the mean ε₂ of the transitions between bands has local peaks of 45 at 0.4 eV, 32 at 1.3 eV and 27 at 2.8 eV. For light polarised along c, the ε₂ of the transitions between bands is already over 1 at 0.3 eV, the lowest energy that is looked at, so no onset is given. A clear window, in which it stays under 1 just above the plasmon, is looked for only where the plasmon lies under 5 eV.", "Between 0.5 and 5 eV, a small sphere of it in water absorbs with its most prominent peak at 2.40 eV, where its cross-section for each volume is 9.8 μm² per μm³ and ε is 2.3 + 16i for the polarisation that absorbs most. By 5 eV that cross-section has risen further, to 52. The sphere's plasmon needs ε₁ near −3.5 and a small ε₂.", "From 0.3 eV, the lowest energy that is looked at, to 0.74 eV, ε₁ is negative for one polarisation and positive for another, and that is the widest of several such stretches. But to count as hyperbolic it has to be larger in size than ε₂ in both, and no such range is 0.05 eV wide. Within that stretch it comes nearest at 0.60 eV, where ε is 28 + 25i across c and −15 + 69i along c."]}, "run_times": {"this_property": ["r²SCAN single point with independent-particle optics (4 atoms, 1,024 k-points, 64 bands, k·p interpolation between the k-points): 58 s on 4 vCPUs (AMD EPYC)."]}}